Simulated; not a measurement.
{"formula": "Rb2PuCl6", "space_group": "Cmc2_1", "property": "orbital make-up of the electronic states", "method": {"name": "r²SCAN+U (U = 1 eV on Pu), with Löwdin's projections of the states", "program": "dft", "known_error": "We haven't tested it with a U on an f shell, and without a U another choice of orbitals often changes a share by 10 to 60% of itself, and typically moves a centre by 0.1 eV, or by 0.3 for an early metal's d and 0.7 for a metal's p."}, "notes": ["The DFT code projects the states on free atoms' orbitals, made orthogonal by Löwdin's method, and our own script averages over energy, so counts and shares are approximate.", "A shell's centre is the mean energy of the middle 80% of its filled states, over all its element's atoms, and its marks are the means around their 10% and 90% points. Its count includes its share of the bonds, so a formally empty shell has one too.", "Energies are from the valence-band top, and states are counted down to −12 eV, or −17 for Rb 4p, Pu 6d and Cl 3p. A shell may have gaps between its marks, so its centre is a mean and needn't be a level. Weight in a distant band can pull a mark far out, and the centre too.", "The U lowers the filled states of the shell that it acts on and raises the empty ones, so these figures depend on its size.", "In reality the 5f states of Pu are much changed by spin–orbit coupling and by correlation, which are left out, so their figures are only a rough guide.", "The shares of the highest filled and the lowest empty state are means over any states that are degenerate with them. Those within 0.3 eV can differ, since a flatter band nearby can outweigh that state.", "The rest of the states lies in shells that aren't named, such as most elements' outer s, or in no orbital, as between the atoms. Most metals' empty p shells aren't projected on, so their neighbours' counts and shares take in part of that weight.", "The d shell of Pu is wide enough to take in part of the neighbours' states, so its weight in the filled states can be too high.", "These states are calculated without spin–orbit coupling, which would split Rb 4p.", "The remaining notes are on the crystal's structure and ground state.", "r²SCAN+U can choose the wrong magnetic order, or give one to a crystal that really has none."], "caution": "The crystal's structure or ground state is in some doubt; see the notes after the results.", "structure": {"cell": {"a": 7.336, "b": 12.961, "c": 11.817}, "sites": [["Rb", "4a", 0, 0.0021, 0], ["Rb", "4a", 0, 0.3382, 0.2476], ["Pu", "4a", 0, 0.3297, 0.8634], ["Cl", "4a", 0, 0.1642, 0.7389], ["Cl", "4a", 0, 0.488, 0.9986], ["Cl", "8b", 0.2442, 0.076, 0.2516], ["Cl", "8b", 0.244, 0.2387, 0.9877]], "relaxed_in": "r²SCAN+U (U = 1 eV on Pu)", "starting_structure": "a calculated one from the Materials Project"}, "values": {"filled_shells": {"Rb 4p": {"electrons_per_atom": 6.0, "centre_eV": -9.02, "lower_mark_eV": -9.1, "upper_mark_eV": -9.0}, "Pu 6d": {"electrons_per_atom": 2.3, "centre_eV": null, "lower_mark_eV": null, "upper_mark_eV": -1.8}, "Pu 5f": {"electrons_per_atom": 4.8, "centre_eV": -1.52, "lower_mark_eV": -2.2, "upper_mark_eV": -0.3}, "Cl 3p": {"electrons_per_atom": 5.4, "centre_eV": -1.48, "lower_mark_eV": -2.5, "upper_mark_eV": -0.6}}, "shares_within_0.3_eV_of_the_valence_band_top_percent": {"Cl 3p": 60, "Pu 5f": 38, "the rest": 2}, "shares_within_0.3_eV_of_the_conduction_band_bottom_percent": {"Pu 5f": 87, "Cl 3p": 11, "the rest": 2}, "shares_of_the_highest_filled_state_percent": {"Cl 3p": 58, "Pu 5f": 40, "the rest": 1}, "shares_of_the_lowest_empty_state_percent": {"Pu 5f": 93, "Cl 3p": 6, "the rest": 1}, "other_spins_edge_below_the_valence_band_top_eV": 0.43, "other_spins_edge_above_the_conduction_band_bottom_eV": 1.08, "top_and_bottom_have_opposite_spins": false}, "ground_state": {"method": "r²SCAN+U", "program": "dft", "energy_above_hull_meV_per_atom": 0, "magnetic_order": "ferromagnetic", "kind_of_order_is_decided_in_this_method": false}, "notes_on_the_results": {"notes": ["Part of Pu 6d lies far down, among the s bands, which pull its lower mark down to −13.8 eV, and can pull its centre too, which comes out at −4.87 eV, so neither is given as a value.", "The highest energy at which Rb 4p holds most of the states is −8.93 eV, and the next band begins 5.85 eV above that.", "The remaining notes are on the crystal's structure and ground state.", "The crystal's relaxation began in space group P6_3mc with 18 atoms in the primitive cell, and didn't keep that symmetry.", "The ground state's moments on plutonium are the spins alone, without the orbital moments that spin–orbit coupling brings. The real moments on plutonium, and their order, may be quite different, or they may vanish.", "The magnetic order is undecided, since the lowest states are too close to rank with confidence. The spins lie 7.3 Å or more apart and hardly couple, so they would be paramagnetic at all but the lowest temperatures.", "The gap depends on the order: in r²SCAN+U and on the same k-points, another state, with opposed spins and no net moment, has a gap that is 0.07 eV wider.", "The electrons with a U may settle in several states, and this is the lowest that a search found in this cell. An order of f orbitals can distort a crystal far more here than it really does."]}, "run_times": {"this_property": ["r²SCAN+U single point with density of states (18 atoms, 48 k-points, 405-point k-mesh for the density of states, spin-polarised): 3.9 min on 16 vCPUs (AMD EPYC)."]}}